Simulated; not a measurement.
{"series": "Crystals of M2(C11H21N3Si2)2(Me)2 (C11H21N3Si2 is C[Si](C)(C)N=c1cccc([N-][Si](C)(C)C)[n-]1; Me is [CH3-])", "what_changes": "the metal M, or the crystal's form", "about": "These values are gathered from the members' own records, and the series may have further members that aren't given here. A pair of members is compared in the methods that have both. The methods disagree on it if two put it in opposite orders, each by more than any stated margin, and it's otherwise too close to tell if one is within that margin. Signs are counted likewise. A percentage is null where the mean size is within the margin. Agreement between methods doesn't show that they're right.", "quantities": [{"quantity": "the static energy of sublimation, in kJ/mol", "methods_and_checks": ["Plane-wave PAW DFT in VASP 6.6.1, at 520 eV, without spin–orbit coupling. rev-vdW-DF2 relaxed the crystal, with its cell and in its starting symmetry unless a mode at Γ proved clearly unstable, and the free molecule. r²SCAN-D4, r²SCAN+rVV10 and, in all but the dearest crystals, PBE0-D4 are single points on those structures. The compound is taken to stay this crystal and to evaporate whole: melting, other crystal forms, the loss of a ligand and decomposition weren't calculated, so a value doesn't show that it can be sublimed. In a check against measurements, rev-vdW-DF2 met our marks for enthalpies and temperatures, but missed our mark for changes between like compounds. They're mostly halides, carbonyls, cyclopentadienyls and β-diketonates, with no amide or alkoxide. Some vibrations, single points and gases' shapes were redone after its first scores. On 69 measured crystals the enthalpy's mean error was 13% in rev-vdW-DF2, 13% in r²SCAN-D4, 19% in r²SCAN+rVV10 and 11% in PBE0-D4, with biases of +8%, +3%, +17% and +3%. Part of that is the measurements', as two of one compound differ by 13% on average, in the 39 that have several. In rev-vdW-DF2 the change between 92 like pairs was off by 14 kJ/mol (81% of its mean size), with the right sign in 40 of the 53 changes of 10 kJ/mol or more. On 29, the kelvins at which a measured pressure is reached were off by 8%, 12%, 8% and 12%, in that order of methods, and the pressures by a mean 1.0, 1.6, 1.0 and 1.7 powers of ten. For the 16 metal-organics, hypothetical packings included, log10 of the calculated pressure over the measured one averaged +1.2, +1.9, +0.1 and +2.4, and 9 M(acac)3's entropies of sublimation were 12 to 20% too high, which r²SCAN+rVV10's high enthalpies offset. Hypothetical packings were off by 24% in 25 enthalpies and 15% in 6 temperatures, in rev-vdW-DF2. The worst temperature, ZrBr4's, was off by -44%."], "members": [{"member": "Al2(C11H21N3Si2)2(Me)2 in P2_1/c, COD 7121975", "rev-vdW-DF2": 167.1, "r²SCAN-D4": 149.5, "r²SCAN+rVV10": 167.6, "PBE0-D4": 146.2}, {"member": "Al2(C11H21N3Si2)2(Me)2 in P2_1/c, COD 7121976", "rev-vdW-DF2": 157.9, "r²SCAN-D4": 139.4, "r²SCAN+rVV10": 156.8, "PBE0-D4": 140.7}], "agreement": {"margin": 2.0, "all methods": {"on_each_member's_sign": {"agree": 2, "disagree": 0}, "on_each_pair's_order": {"agree": 1, "disagree": 0}}, "r²SCAN-D4 against rev-vdW-DF2": {"on_each_member's_sign": {"agree": 2, "disagree": 0}, "on_each_pair's_order": {"agree": 1, "disagree": 0}, "mean_difference": -18.0, "mean_absolute_difference_as_percent_of_the_mean_size": 11.1, "mean_absolute_difference_in_changes_between_members_as_percent_of_their_mean_size": 9.8}, "r²SCAN+rVV10 against rev-vdW-DF2": {"on_each_member's_sign": {"agree": 2, "disagree": 0}, "on_each_pair's_order": {"agree": 1, "disagree": 0}, "mean_difference": -0.3, "mean_absolute_difference_as_percent_of_the_mean_size": 0.5, "mean_absolute_difference_in_changes_between_members_as_percent_of_their_mean_size": 17.4}, "PBE0-D4 against rev-vdW-DF2": {"on_each_member's_sign": {"agree": 2, "disagree": 0}, "on_each_pair's_order": {"agree": 1, "disagree": 0}, "mean_difference": -19.1, "mean_absolute_difference_as_percent_of_the_mean_size": 11.7, "mean_absolute_difference_in_changes_between_members_as_percent_of_their_mean_size": 40.2}}}]}